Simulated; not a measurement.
{"formula": "W2MoTe6", "space_group": "P3m1", "property": "Raman spectrum", "method": {"name": "harmonic modes at Γ, from force constants by displacements in r²SCAN+rVV10, and Born charges and Raman tensors by perturbation theory in r²SCAN, with Placzek's formula for a powder's areas at 532 nm and 300 K, off resonance", "program": "The DFT code, with our own scripts for the modes, their symmetries and their areas", "known_error": "In our tests on 40 insulators, half of 110 measured Raman lines were met within 1.4%, and nine in ten within 7%."}, "notes": ["Strongest means of largest area. Widths aren't calculated, and a narrow line may stand taller.", "Only a few kinds of bond are examined in naming a mode's motion, so it may also stretch others.", "Polar modes are given at their transverse frequencies, with only the Raman area that is scattered within about 15 cm⁻¹ of those. Their longitudinal and oblique waves scatter at other frequencies, and are left out of the lines, the total and the shares.", "Stability away from Γ wasn't calculated.", "The values leave out spin–orbit coupling.", "The remaining notes are on the crystal's structure and ground state.", "Without spin–orbit coupling, a narrow gap in r²SCAN+rVV10 of a compound of Sb, Te, Hg or Tl can be too wide as well as too narrow.", "With spin–orbit coupling a gap in r²SCAN+rVV10 is usually too narrow, so it needn't be nearer the real one than the gap without."], "caution": "Some of these results are doubtful; see the notes after them.", "structure": {"cell": {"a": 3.538, "c": 22.046}, "sites": [["W", "1a", 0, 0, 0], ["W", "1b", "1/3", "2/3", 0.3224], ["Mo", "1a", 0, 0, 0.6445], ["Te", "1a", 0, 0, 0.2408], ["Te", "1a", 0, 0, 0.404], ["Te", "1b", "1/3", "2/3", 0.0816], ["Te", "1b", "1/3", "2/3", 0.563], ["Te", "1b", "1/3", "2/3", 0.7259], ["Te", "1b", "1/3", "2/3", 0.9184]], "relaxed_in": "r²SCAN+rVV10", "starting_structure": "a calculated one from the Alexandria database"}, "values": {"lines_allowed_by_symmetry": 16, "strongest_line_cm-1": null, "strongest_line_percent_of_area": null, "strongest_line_efficiency_1e-9_per_cm_per_sr": null, "total_efficiency_1e-9_per_cm_per_sr": null, "lines": [{"frequency_cm-1": 7, "symmetry": "E", "area_percent_of_strongest": null, "kinetic_energy_and_motion": "Te 66%, W 20%"}, {"frequency_cm-1": 19, "symmetry": "E", "area_percent_of_strongest": null, "kinetic_energy_and_motion": "Te 61%, W 34%"}, {"frequency_cm-1": 26, "symmetry": "A1", "area_percent_of_strongest": null, "kinetic_energy_and_motion": "Te 62%, W 29%"}, {"frequency_cm-1": 29, "symmetry": "A1", "area_percent_of_strongest": null, "kinetic_energy_and_motion": "Te 63%, W 26%"}, {"frequency_cm-1": 119, "symmetry": "E", "area_percent_of_strongest": null, "kinetic_energy_and_motion": "Te 100%"}, {"frequency_cm-1": 123, "symmetry": "E", "area_percent_of_strongest": null, "kinetic_energy_and_motion": "Te 100%"}, {"frequency_cm-1": 124, "symmetry": "E", "area_percent_of_strongest": null, "kinetic_energy_and_motion": "Te 100%"}, {"frequency_cm-1": 176, "symmetry": "A1", "area_percent_of_strongest": null, "kinetic_energy_and_motion": "Te 100%; stretches Mo–Te"}, {"frequency_cm-1": 181, "symmetry": "A1", "area_percent_of_strongest": null, "kinetic_energy_and_motion": "Te 100%; stretches W–Te"}, {"frequency_cm-1": 183, "symmetry": "A1", "area_percent_of_strongest": null, "kinetic_energy_and_motion": "Te 100%; stretches W–Te"}, {"frequency_cm-1": 199, "symmetry": "E", "area_percent_of_strongest": null, "kinetic_energy_and_motion": "W 58%, Te 42%; stretches W–Te"}, {"frequency_cm-1": 200, "symmetry": "E", "area_percent_of_strongest": null, "kinetic_energy_and_motion": "W 58%, Te 42%; stretches W–Te"}, {"frequency_cm-1": 238, "symmetry": "E", "area_percent_of_strongest": null, "kinetic_energy_and_motion": "Mo 73%, Te 27%; stretches Mo–Te"}, {"frequency_cm-1": 245, "symmetry": "A1", "area_percent_of_strongest": null, "kinetic_energy_and_motion": "W 58%, Te 42%; stretches W–Te"}, {"frequency_cm-1": 247, "symmetry": "A1", "area_percent_of_strongest": null, "kinetic_energy_and_motion": "W 58%, Te 42%; stretches W–Te"}, {"frequency_cm-1": 293, "symmetry": "A1", "area_percent_of_strongest": null, "kinetic_energy_and_motion": "Mo 73%, Te 27%; stretches Mo–Te"}], "optical_modes_by_where_symmetry_allows_them": {"Raman and infrared": "8A1 + 8E"}, "mean_electronic_permittivity": 13.83}, "ground_state": {"method": "r²SCAN+rVV10", "program": "dft", "energy_above_hull_meV_per_atom": 32, "magnetic_order": "none"}, "notes_on_the_results": {"notes": ["The program's own bound on the numerical error of the Raman tensors, in r²SCAN, stayed over a quarter of their largest entry on the meshes that were tried. That happens where the bands are light and the gap is narrow, and here the gap on the k-mesh is about 1.2 eV. So the lines' areas are unsettled, and nothing that rests on them counts as a value.", "Its lines under 50 cm⁻¹ aren't counted among the strongest, in the shares or in the efficiencies. They lie close to the laser's own line, and their areas go nearly as the inverse square of an unsure frequency. As calculated, and in percent of the strongest line above 50 cm⁻¹, those areas are 19 at 7, 13 at 19, 15 at 26 and 2 at 29 cm⁻¹.", "By the unsettled areas, the line of largest area above 50 cm⁻¹, at 183 cm⁻¹ and of symmetry A1, has an efficiency of 3379 × 10⁻⁹ per cm and steradian, and 66% of the area of all the transverse lines above 50 cm⁻¹. Together, they have 5105 × 10⁻⁹ per cm and steradian.", "In the vibration at 183 cm⁻¹, with the largest move of an atom taken as 0.1 Å, the first-order changes of length include +0.06 to +0.07 Å for W–Te (2.72 Å long).", "For the three strongest lines above 50 cm⁻¹ by the unsettled areas, the sites with at least 15% of the kinetic energy are: Te1 (29%), Te2 (28%), Te3 (21%) and Te6 (20%) in the A1 line at 183 cm⁻¹; Te4 (49%) and Te5 (49%) in the A1 line at 176 cm⁻¹; W2 (57%), Te1 (21%) and Te2 (21%) in the E line at 199 cm⁻¹. An element's sites are numbered in the structure's order.", "The Raman tensors hadn't settled with the k-points and the real-space grids. The DFT code bounds their error by 29% of the largest entry, and a strength goes as their square.", "With a least direct gap of only 0.96 eV in r²SCAN+rVV10, the Raman strengths are rough, and in our test a gap of 1.2 eV gave ZnO the wrong strongest line. They grow fast as a gap narrows, so any error in the gap shows in them, and a laser of 2.33 eV that is near the real gap, or above it, gives other strengths, by resonance.", "The lowest frequency is too near zero to tell whether the crystal would distort, since for such a vibration a real one under 20 cm⁻¹ can't be told from an imaginary one.", "The remaining notes are on the crystal's structure and ground state.", "In a separate calculation of its elastic constants at 0 K, a strain lowered the structure's energy, so it came out mechanically unstable. These values are for it undistorted."]}, "run_times": {"this_property": ["r²SCAN+rVV10 finite-difference Γ-point phonons with their ground state (9 atoms, 144 k-points): 2.0 min on 16 vCPUs (Intel Xeon).", "r²SCAN DFPT permittivity and Born charges with their ground state (9 atoms, 144 k-points, further k-points of its own for the field's response): 48 s on 16 vCPUs (Intel Xeon).", "r²SCAN DFPT Raman tensors and χ⁽²⁾ with their ground state, 2 runs (9 atoms): 31 min (162 k-points, 200-point k-mesh for the field's response in a reduced basis) and 37 min (49 k-points, 288-point k-mesh for the field's response in a reduced basis) on 16 vCPUs (Intel Xeon).", "Together these used 19 vCPU-hours."]}}